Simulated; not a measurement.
{"formula": "Cs4AgBr3", "space_group": "Cmmm", "property": "band gap", "method": {"name": "HSE06, without phonons or spin–orbit coupling, but for the values that name the coupling", "program": "dft", "known_error": "In our tests on 80 compounds of Cu or Ag, HSE06 missed the measured gap by 0.35 eV on average, and was usually too narrow."}, "notes": ["Coordinates of k are in the reciprocal axes of the conventional cell."], "values": {"band_gap_eV": 2.61, "gap_type": "indirect", "valence_top_at": "zone-boundary point k = (0.5, 0.5, 0.5)", "conduction_bottom_at": "zone-boundary point k = (0.5, 0.5, 0)", "least_direct_gap_eV": 2.73, "least_direct_gap_at": "zone-boundary point k = (0, 0, 0.5)", "band_gap_with_spin_orbit_eV": 2.6}, "structure": {"cell": {"a": 10.33, "b": 14.549, "c": 5.127}, "sites": [["Cs", "4g", 0.2434, 0, 0], ["Cs", "4j", 0, 0.2474, 0.5], ["Ag", "2c", 0.5, 0, 0.5], ["Br", "2d", 0, 0, 0.5], ["Br", "4e", 0.25, 0.25, 0]], "relaxed_in": "r²SCAN+rVV10", "starting_structure": "a calculated one from the Alexandria database"}, "ground_state": {"method": "r²SCAN+rVV10", "program": "dft", "energy_above_hull_meV_per_atom": 96, "band_gap_eV": 2.33, "magnetic_order": "none"}, "notes_on_the_results": {"notes": ["The gap with spin–orbit coupling is HSE06's, less the 0.01 eV that the coupling takes from the gap in r²SCAN on this structure."]}, "run_times": {"this_property": ["HSE06 single point with band energies (8 atoms, 45 k-points, bands at 6 k-points): 20 s on 16 vCPUs (Intel Xeon).", "r²SCAN single point, 2 runs (8 atoms): 13 s (32 k-points) and 15 s (120 k-points) on 4 vCPUs (Intel Xeon).", "r²SCAN single point with band energies, 2 runs (8 atoms, 32 k-points): 12 s (bands at 22 k-points) and 14 s (bands at 35 k-points) on 4 vCPUs (Intel Xeon).", "r²SCAN+SOC single point with band energies (8 atoms, 32 k-points, with a search for the band edges over many further k-points): 9 s on 16 vCPUs (Intel Xeon).", "Together these used 11 vCPU-minutes.", "Of these, the runs added for a study of the band edges with spin–orbit coupling (methods run: r²SCAN, r²SCAN+SOC) used 6.0 vCPU-minutes.", "A calculation may also rest on runs that weren't added for it."]}}